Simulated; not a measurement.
{"formula": "Ca6As2PCl3", "space_group": "C2/m", "property": "relaxed structure and formation energy", "method": {"name": "r²SCAN+rVV10", "program": "dft"}, "notes": ["A learned potential took the relaxation's first steps, and DFT finished it. No distortion of lower symmetry was looked for, except any that an order of spins or orbitals brings, so the crystal may be unstable against one.", "The hull is built from a list of measured and predicted phases of these elements, in the same method. Most of those were relaxed by a learned potential and then loosely by DFT, which in a few left the potential's cell as it was.", "A label such as Ca1 counts that element's sites, in the structure's order.", "The formation energy is relative to fcc Ca, grey As, black P (measured enthalpies usually start from red P or else from white P, which lies higher) and Cl₂ molecules.", "Our list of phases has no other structure of this formula, so none was compared.", "The gap in r²SCAN+rVV10 is typically 20 to 30% too narrow, by our tests."], "structure": {"cell": {"a": 7.308, "b": 12.663, "c": 7.112, "beta": 109.99}, "sites": [["Ca", "4i", 0.2552, 0, 0.7809], ["Ca", "8j", 0.2371, 0.1639, 0.2197], ["As", "4g", 0, 0.3331, 0], ["P", "2a", 0, 0, 0], ["Cl", "2d", 0, 0.5, 0.5], ["Cl", "4h", 0, 0.1641, 0.5]], "relaxed_in": "r²SCAN+rVV10", "before_relaxation": {"source": "a calculated one from the Alexandria database", "space_group": "C2/m", "cell": {"a": 7.367, "b": 12.766, "c": 7.261, "beta": 109.73}, "sites": [["Ca", "4i", 0.2555, 0, 0.7842], ["Ca", "8j", 0.2355, 0.1635, 0.216], ["As", "4g", 0, 0.3331, 0], ["P", "2a", 0, 0, 0], ["Cl", "2d", 0, 0.5, 0.5], ["Cl", "4h", 0, 0.1635, 0.5]]}}, "values": {"formation_energy_eV_per_atom": -1.953, "energy_above_hull_meV_per_atom": 29, "cohesive_energy_eV_per_atom": 4.19, "band_gap_eV": 1.64, "gap_is_direct": false, "least_direct_gap_eV": 1.95, "density_g_per_cm3": 2.83, "volume_Å3_per_atom": 25.77, "magnetic_order": "none", "dimensions_of_bonding": 3, "is_polar": false, "nearest_neighbours_Å": {"Ca–P": 2.81, "Ca–As": 2.86, "Ca–Cl": 3.04}, "neighbours": {"Ca1": "1 P at 2.81 Å, 2 As at 2.86 Å and 3 Cl (2 at 3.04 and 1 at 3.10 Å) [CaPAs₂Cl₃ octahedron, angles 86 to 96°]", "Ca2": "1 P at 2.81 Å, 2 As at 2.86 Å and 3 Cl (2 at 3.06 and 1 at 3.13 Å) [CaPAs₂Cl₃ octahedron, angles 87 to 96°]", "As": "6 Ca at 2.86 Å", "P": "6 Ca at 2.81 Å", "Cl1": "6 Ca (4 at 3.06 and 2 at 3.10 Å)", "Cl2": "6 Ca (2 at 3.04, 2 at 3.06 and 2 at 3.13 Å)"}, "shortest_distances_of_other_pairs_Å": {"Ca–Ca": 3.79}, "lowest_mixture_of_other_formulas": [{"formula": "Ca2AsCl", "space_group": "I4_1/amd", "share_of_atoms": 0.667, "formation_energy_eV_per_atom": -1.984, "structure_is_from": "our own calculations"}, {"formula": "Ca2PCl", "space_group": "C2/c", "share_of_atoms": 0.333, "formation_energy_eV_per_atom": -1.979, "structure_is_by_analogy": true}], "energy_above_that_mixture_meV_per_atom": 29}, "notes_on_the_results": {"notes": ["Through its 2 As, 1 P and 3 Cl, each Ca shares edges with 12 Ca, and corners with 6 Ca (Ca–P/As/Cl–Ca 178 to 180°).", "No moments survive from a start with parallel spins.", "The band gap is indirect, from Γ to the zone-boundary point k = (0.5, 0.5, −0.5). The least direct gap lies at Γ. Here k is in the reciprocal axes of the conventional cell."], "on_the_method": {"known_error": "On compounds with a large volume per atom in our tests, it missed measured formation enthalpies by 0.06 eV per atom and volumes by 1.7% on average. Its competing phases and elements may have used any of our builds. Put on one zero, their energies agreed within 0.13 meV per atom in nine of ten, but about one magnetic run in fifty ended in another state."}}, "run_times": {"relaxation_and_ground_state": ["The learned potential PET-MAD, first guess at the structure, which DFT may not use (12 atoms): 9 s on 4 vCPUs (AMD EPYC).", "r²SCAN+rVV10 single point (12 atoms, 36 k-points, spin-polarised): 11 s on 4 vCPUs (AMD EPYC).", "r²SCAN+rVV10 single point (12 atoms, 135 k-points): 5 s on 16 vCPUs (AMD EPYC).", "r²SCAN+rVV10 relaxation (12 atoms, 36 k-points, 5 steps): 7 s on 16 vCPUs (Intel Xeon).", "r²SCAN+rVV10 single point with band energies, 2 runs (12 atoms, 36 k-points): 8 s (bands at 33 k-points) and 10 s (bands at 79 k-points) on 16 vCPUs (Intel Xeon).", "r²SCAN+rVV10 single point with band energies (12 atoms, 36 k-points, bands at 15 k-points): 9 s on 4 vCPUs (AMD EPYC).", "Together these used 9.9 vCPU-minutes."]}}